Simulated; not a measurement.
{"formula": "ZnIn2Te3Se", "space_group": "P1", "property": "point defect", "of": {"defect": "Sn on In's site", "site": ["In", "1a", 0.2355, 0.7572, 0.4841]}, "method": {"name": "r²SCAN+rVV10 supercell at one k-point, searched from several starting structures in PBEsol, corrected for its size, and set against HSE06's band edges", "program": "VASP 6.6.1, with our DFT code for the band edges and the permittivity, and pydefect 0.10.1 for the correction"}, "notes": ["Charges from +1 to −1 were calculated, in a supercell of 49 atoms whose images lie 11.3 Å apart. There, at one mean-value k-point, away from Γ, VASP relaxed twelve defect structures with PBEsol, and then, with r²SCAN+rVV10, the best at each charge that the defect held. A relaxation stops, often at its first step in the second functional, once it is predicted to gain under 4 meV more in the first or 8 meV in the second, and that gain is counted. One that runs out of steps may have up to 50 meV left. The size correction (after Kumagai and Oba) uses a static permittivity of 11.1 to 11.8 by axis. Of two sites it is on the one that is lowest at a charge of +1, by 0.04 eV in PBEsol. Its other charges were started only there, and on another site its levels may differ.", "The remaining notes are on the crystal's structure and ground state.", "The gap in r²SCAN+rVV10 is typically 20 to 30% too narrow, by our tests.", "With spin–orbit coupling a gap in r²SCAN+rVV10 is usually too narrow, so it needn't be nearer the real one than the gap without."], "caution": "Some of these results are doubtful; see the notes after them.", "values": {"host_band_gap_eV": 1.64, "stable_charges": [1, 0, -1], "transition_levels": [{"charges": "+1/0", "above_valence_band_eV": 1.06, "below_conduction_band_eV": 0.58}, {"charges": "0/-1", "above_valence_band_eV": 1.22, "below_conduction_band_eV": 0.42}], "formation_energy_with_fermi_level_at_valence_band_top_eV": {"+1": -0.22, "0": 0.84, "-1": 2.07}, "formation_energy_with_fermi_level_in_mid_gap_eV": 0.61, "growth_for_these_energies": {"favours_the_defect": "most", "chemical_potentials_from_elements_at_0_K_eV": {"Sn": -0.58, "In": -1.05}, "in_equilibrium_with": ["the phases into which the crystal would decompose, in its place", "solid ZnIn₂Se₄ from the Materials Project", "solid ZnIn₂Te₄ from the Materials Project", "solid In₂Te₅ from the Materials Project", "solid ZnSe from the Materials Project", "solid Sn₃Te₄ from Alexandria"]}, "unpaired_electrons": {"+1": 0, "0": 1, "-1": 0}, "capture_of_a_carrier": {"charge_before": 0, "captures": "hole", "zero_phonon_line_eV": 1.06, "relaxation_energy_eV": 0.34, "mean_phonon_energy_meV": 15, "huang_rhys_factor": 22.5, "classical_barrier_to_nonradiative_capture_eV": 0.37, "emission_peak_if_radiative_eV": 0.72, "emission_width_at_300_K_eV": 0.32}}, "structure": {"cell": {"a": 6.047, "b": 6.06, "c": 7.409, "alpha": 65.96, "beta": 65.98, "gamma": 89.43}, "sites": [["Zn", "1a", 0, 0, 0], ["In", "1a", 0.2355, 0.7572, 0.4841], ["In", "1a", 0.4818, 0.5195, 0.9975], ["Te", "1a", 0.393, 0.3567, 0.7263], ["Te", "1a", 0.6425, 0.1416, 0.2621], ["Te", "1a", 0.8585, 0.9348, 0.7283], ["Se", "1a", 0.0877, 0.6283, 0.247]], "relaxed_in": "r²SCAN+rVV10", "starting_structure": "a calculated one from the Open Quantum Materials Database"}, "ground_state": {"method": "r²SCAN+rVV10", "program": "our DFT code", "energy_above_hull_meV_per_atom": 9, "magnetic_order": "none"}, "notes_on_the_results": {"notes": ["Aligned by the mean electrostatic potential, HSE06's valence-band top lies 0.21 eV below r²SCAN+rVV10's, and its conduction-band bottom 0.18 eV above r²SCAN+rVV10's, whose gap is 1.25 eV with the supercell's settings. These values leave out spin–orbit coupling, which narrows the ground state's gap by 0.21 eV. Unless it is said below, a deep level stays put while those edges move, so its depth changes by that edge's shift.", "At a charge of +1, it has 1 Se at 2.60 Å and 3 Te at 2.79 Å, where In had 1 Se at 2.63 Å and 3 Te at 2.80 Å. At a charge of 0, with one unpaired electron and 85% of the atoms' spin on one Sn, one Se and three Te, it has 1 Se at 2.76 Å and 3 Te at 2.92 Å, where In had 1 Se at 2.63 Å and 3 Te at 2.80 Å. At a charge of −1, it has 3 Te at 2.98 to 3.06 Å and 1 Se at 2.99 Å, where In had 1 Se at 2.63 Å and 3 Te at 2.80 Å, and lies 0.3 Å off the site.", "These energies put the crystal 9 meV per atom above its competing phases of other formulas, which is within the functional's error, so it is taken as level with them, which narrows the chemical potentials' range or fixes them.", "At a charge of 0 the defect can capture a hole from the valence-band top, which frees 1.06 eV. The atoms then move, by 4.4 amu^½ Å in mass-weighted distance, and give 0.34 eV to phonons, so the emission peaks at 0.72 eV. Of that relaxation, 0.04 eV is the correction for the cell's size, mostly for the ions' polarisation beyond it. The motion and its forces are only those within the cell. By the forces that set off that motion, the phonons' mean energy is 15 meV, and so the Huang–Rhys factor is 23. That makes the band 0.17 eV wide at half its height in the cold, and 0.32 eV at 300 K. The two states' parabolas cross 0.37 eV up, which is the classical barrier to capture without light. Any error in HSE06's gap passes into these energies. Stiff modes rule the phonons' mean energy, so the Huang–Rhys factor is a lower bound. In our tests in GaN, this method's emission peaks were 0.15 to 0.9 eV too low.", "These further numbers aren't settled. At a charge of 0 the search for a trapped electron found one that is bound by 0.62 eV, but only 24% of it lies on its leading atom. The distortion that traps the electron costs 0.34 eV, so that its light would peak at 0.68 eV.", "With the Fermi level less than 0.22 eV above the valence-band top its energy is below zero, so it would form until it had pushed the Fermi level back.", "The charge 0 is stable by only 0.08 eV, which is within this method's error, so it may not be stable at all. Only the nearest neighbours are listed, so longer bonds may be left out."], "on_the_method": {"known_error": "Twenty donors' levels were 0.15 eV from measured ones on average, but the seven deeper than 0.1 eV were 0.4 off and the worst 1.4; formation energies were 0.5 eV off for Schottky and Frenkel pairs, nearly all in halides, and a like calculation of neutral oxygen vacancies was 0.8 eV off."}}, "run_times": {"this_property": ["Our DFT code, r²SCAN single point, 2 runs (7 atoms): 15 s (48 k-points) and 35 s (180 k-points) on 4 vCPUs (AMD EPYC).", "Our DFT code, r²SCAN single point with band energies (7 atoms, 48 k-points, bands at 196 k-points): 14 s on 16 vCPUs (AMD EPYC).", "Our DFT code, r²SCAN single point with band energies (7 atoms, 48 k-points, bands at 22 k-points): 16 s on 4 vCPUs (AMD EPYC).", "Our DFT code, HSE06 single point with band energies (7 atoms, 100 k-points, bands at 3 k-points): 2.4 min on 32 vCPUs (Intel Xeon).", "Our DFT code, r²SCAN single point with band energies (7 atoms, 100 k-points, bands at 4 k-points): 20 s on 4 vCPUs (Intel Xeon).", "Our DFT code, r²SCAN DFPT Γ-point phonons, permittivity and Born charges with their ground state (7 atoms, 120 k-points, 448-point k-mesh for the density and further k-points of its own for the field's response): 4.7 min on 16 vCPUs (Intel Xeon).", "pydefect, finite-size charge corrections, 19 runs: 2 s each on 4 vCPUs, summing to 38 s.", "Its runs, timed or not, include those on the perfect crystal, and any on an element, but not those behind its hull of competing phases."]}}